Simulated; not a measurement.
{"material": "amorphous Ta₆₁Hf₂₆Y₁₃ oxide", "family": "amorphous high-κ oxides", "design": {"base": "Ta", "second": "Hf", "second_percent": 26, "third": "Y", "third_percent": 13, "fourth": null, "fourth_percent": 0, "nitrogen": 0}, "nominal_atomic_percent": {"Hf": 8.02, "O": 69.14, "Ta": 18.83, "Y": 4.01}, "method": "One cell of this glass, which learned potentials quenched from the melt and DFT then relaxed. One cell's values scatter about the glass's. Springs kept the hot anions from pairing. So fast a quench leaves more disorder than a real glass has, and the composition may really crystallise or unmix. VASP then calculated the cells in r²SCAN+rVV10 at one k-point, without spin. A cell counts as relaxed if no force is over 0.15 eV/Å. A learned potential proposes how the ions follow a strain or a field, and directions in which it slides are pinned. That can leave one cell's modulus a fifth too high. The moduli are Voigt's averages, an upper bound. Neighbours are counted within 1.32 times the cation's usual distance to its three nearest anions, and their means are over the cations. The mean bond length averages each kind of bond's median. The formation energy is from the elements' crystals and molecules, whose runs had their own cutoff and k-meshes, with no correction. The electrons' responses are plain r²SCAN's. The spectrum is of independent electrons on a finer mesh, with the empty bands raised by HSE06's shift. Tauc's line is fitted where α is 30,000 to 200,000 per cm, and no gap is given where it ends well below the cells' lowest transitions. The index is at 633 nm, from ε∞ in a finite field, with that spectrum's dispersion.", "check_against_measurements": {"summary": "Against measurements on dense films and bulk glasses of oxides and oxynitrides, this method's mean error, and its root-mean-square error in a change, were: density 1% low and 5% (45 cases); Young's modulus 18% low and 21% (29 cases); index 1% high and 3% (34 cases); dielectric constant κ 3% low and 37% (76 cases); Tauc gap 13% low and 23% (31 cases, and 1 with no value). Over amorphous materials of all sorts, they were 1% high and 2% for 50 bond lengths, and 1% high and 13% for 53 coordination numbers. No formation energy or thermal conductivity was compared.", "properties": {"density": {"bar": "met", "least_change_taken_as_resolved": "12%"}, "Young's modulus": {"bar": "missed, with an error in a change of 21% (23% among films), against a bar of 11% and 64% for predicting no change", "least_change_taken_as_resolved": "26%"}, "refractive index": {"bar": "missed, with an error in a change of 4.1% among films, against a bar of 3.5% and 19% for predicting no change", "least_change_taken_as_resolved": "7%"}, "dielectric constant κ": {"bar": "missed, with an error in a change of 37% (45% among films), against a bar of 15% and 90% for predicting no change", "least_change_taken_as_resolved": "57%"}, "Tauc gap": {"bar": "missed, with an error in a change of 23%, against a bar of 9% and 39% for predicting no change", "least_change_taken_as_resolved": "26%"}, "mean bond length": {"bar": "missed, with an error in a change of 2.7% among films, against a bar of 2% and 22% for predicting no change", "least_change_taken_as_resolved": "4%"}, "mean coordination number": {"bar": "missed, with an error in a change of 13% (15% among films), against a bar of 10% and 69% for predicting no change", "least_change_taken_as_resolved": "17%"}}}, "atoms_in_the_cell": {"Hf": 8, "O": 72, "Ta": 20, "Y": 4}, "density_g_per_cm3": 8.008, "youngs_modulus_gpa": 123.48, "mean_coordination": 6.312, "mean_bond_length_angstrom": 2.076, "formation_energy_ev_per_atom": -3.282, "static_dielectric_constant": 17.488, "refractive_index": 2.1, "tauc_gap_ev": 4.584, "bulk_modulus_gpa": 101.189, "shear_modulus_gpa": 47.616, "electronic_dielectric_constant": 4.244, "hse06_gap_between_levels_at_gamma_ev": 4.279, "failures": [], "structure_from_the_learned_potential": {"cubic_cell_side_angstrom": 11.219, "positions_angstrom": {"Hf": [[4.778, 10.099, 1.022], [0.202, 5.108, 7.577], [10.319, 2.667, 5.426], [2.739, 7.329, 9.81], [8.14, 9.872, 1.7], [5.208, 8.786, 6.979], [1.01, 2.265, 9.06], [3.485, 4.58, 1.813]], "O": [[1.382, 9.473, 2.475], [7.814, 3.139, 0.391], [7.216, 3.801, 3.248], [7.118, 8.371, 5.851], [0.516, 11.033, 4.243], [9.068, 9.958, 7.431], [10.221, 10.029, 1.69], [6.364, 9.999, 2.653], [1.637, 3.865, 1.526], [6.353, 9.628, 8.429], [4.868, 6.334, 5.987], [3.757, 5.758, 8.662], [4.059, 10.572, 7.79], [7.374, 5.084, 6.898], [2.287, 5.478, 6.536], [3.422, 8.003, 7.484], [0.408, 0.406, 7.999], [10.289, 4.659, 5.851], [8.285, 2.765, 6.07], [0.82, 2.624, 4.268], [1.064, 9.164, 6.95], [10.68, 7.96, 10.761], [11.076, 4.146, 9.422], [10.072, 2.827, 1.061], [0.993, 1.27, 1.989], [10.222, 1.862, 9.711], [0.429, 3.031, 7.204], [8.063, 1.455, 8.376], [9.582, 2.328, 3.471], [2.907, 1.356, 8.501], [8.644, 6.452, 4.345], [7.192, 6.367, 10.395], [8.79, 9.51, 3.65], [9.685, 6.237, 8.138], [6.284, 7.161, 8.135], [4.257, 8.334, 1.977], [2.439, 8.017, 4.61], [2.275, 0.436, 5.899], [4.157, 11.117, 2.711], [6.76, 9.459, 0.156], [11.083, 7.604, 3.403], [4.888, 9.861, 5.284], [8.126, 4.037, 9.046], [3.449, 3.06, 6.716], [7.279, 11.124, 5.194], [10.386, 9.416, 5.392], [4.568, 1.365, 4.888], [8.511, 7.823, 1.433], [8.197, 0.636, 1.528], [1.973, 9.283, 9.501], [5.021, 4.93, 3.241], [10.085, 10.388, 9.764], [4.712, 3.578, 0.408], [8.493, 8.022, 9.4], [2.547, 6.092, 2.742], [5.383, 3.963, 8.431], [0.173, 6.816, 6.037], [3.48, 5.719, 11.131], [2.516, 3.491, 9.711], [10.11, 0.785, 6.235], [6.423, 1.557, 3.105], [4.771, 0.03, 10.502], [3.707, 2.823, 2.964], [5.75, 1.61, 7.255], [4.588, 8.256, 10.164], [5.629, 3.827, 5.614], [10.765, 4.773, 3.157], [9.604, 5.281, 0.048], [1.142, 6.787, 8.548], [2.911, 10.215, 0.41], [1.536, 0.66, 10.349], [1.936, 7.718, 0.494]], "Ta": [[4.132, 4.261, 10.013], [5.611, 11.071, 4.047], [8.145, 2.402, 2.155], [9.083, 7.066, 11.115], [7.815, 5.989, 8.475], [9.43, 3.509, 10.545], [10.86, 9.484, 3.41], [4.129, 4.866, 6.941], [2.514, 7.871, 2.286], [9.648, 0.375, 8.428], [7.139, 2.928, 7.474], [0.562, 10.838, 6.197], [5.406, 3.111, 3.836], [10.407, 6.06, 4.399], [3.947, 1.162, 6.894], [2.008, 7.501, 6.287], [6.439, 8.387, 9.784], [0.283, 2.939, 2.389], [8.378, 9.697, 5.597], [3.118, 10.915, 9.676]], "Y": [[10.65, 8.381, 8.586], [2.413, 0.996, 3.61], [6.642, 5.772, 4.794], [0.724, 10.003, 0.233]]}}, "structure_relaxed_by_dft": {"cubic_cell_side_angstrom": 11.077, "positions_angstrom": {"Hf": [[4.743, 9.87, 0.973], [0.218, 5.029, 7.426], [10.202, 2.583, 5.331], [2.691, 7.241, 9.737], [8.059, 9.755, 1.653], [5.122, 8.56, 6.807], [1.024, 2.252, 8.95], [3.411, 4.561, 1.823]], "O": [[1.472, 9.557, 2.569], [7.653, 3.134, 0.319], [7.119, 3.805, 3.174], [7.022, 8.164, 5.722], [0.329, 11.041, 4.225], [8.984, 9.754, 7.377], [10.101, 9.907, 1.663], [6.3, 9.773, 2.626], [1.6, 3.812, 1.392], [6.266, 9.503, 8.216], [4.77, 6.354, 5.894], [3.723, 5.676, 8.587], [3.967, 10.404, 7.676], [7.3, 5.057, 6.743], [2.251, 5.384, 6.463], [3.375, 7.886, 7.531], [0.409, 0.357, 7.945], [10.192, 4.579, 5.675], [8.188, 2.728, 5.935], [0.857, 2.609, 4.148], [1.074, 9.031, 6.926], [10.5, 7.864, 10.705], [10.958, 4.106, 9.274], [9.888, 2.741, 1.023], [0.927, 1.186, 1.855], [10.106, 1.84, 9.585], [0.425, 2.948, 7.067], [7.921, 1.457, 8.302], [9.461, 2.273, 3.406], [2.871, 1.343, 8.372], [8.602, 6.478, 4.239], [7.077, 6.241, 10.279], [8.706, 9.465, 3.622], [9.586, 6.18, 7.974], [6.146, 7.038, 8.042], [4.145, 8.178, 2.016], [2.468, 7.991, 4.611], [2.236, 0.379, 5.772], [4.159, 10.994, 2.604], [6.745, 9.363, 0.103], [0.062, 7.528, 3.264], [4.772, 9.709, 5.18], [8.05, 4.002, 8.88], [3.396, 3.029, 6.632], [7.171, 10.952, 5.194], [10.296, 9.215, 5.345], [4.506, 1.344, 4.81], [8.357, 7.678, 1.532], [8.029, 0.639, 1.431], [1.873, 9.17, 9.423], [4.931, 4.918, 3.232], [9.916, 10.265, 9.723], [4.702, 3.533, 0.483], [8.368, 7.886, 9.29], [2.414, 5.979, 2.835], [5.374, 3.932, 8.32], [0.2, 6.723, 5.918], [3.462, 5.673, 11.049], [2.529, 3.445, 9.627], [9.903, 0.735, 6.233], [6.373, 1.54, 3.098], [4.764, 0.016, 10.339], [3.625, 2.784, 2.927], [5.679, 1.568, 7.141], [4.525, 8.216, 10.153], [5.559, 3.803, 5.57], [10.578, 4.722, 2.969], [9.533, 5.195, 0.091], [1.135, 6.687, 8.451], [2.887, 10.105, 0.406], [1.544, 0.718, 10.248], [1.85, 7.634, 0.563]], "Ta": [[4.148, 4.207, 9.935], [5.559, 10.91, 3.972], [8.023, 2.402, 2.081], [8.922, 6.948, 11.049], [7.733, 5.919, 8.354], [9.303, 3.467, 10.388], [10.747, 9.408, 3.385], [4.095, 4.797, 6.859], [2.384, 7.773, 2.369], [9.482, 0.368, 8.352], [7.031, 2.911, 7.332], [0.529, 10.676, 6.157], [5.314, 3.078, 3.788], [10.337, 5.996, 4.257], [3.889, 1.093, 6.767], [2.007, 7.404, 6.262], [6.359, 8.309, 9.611], [0.285, 2.886, 2.31], [8.281, 9.524, 5.551], [3.092, 10.774, 9.549]], "Y": [[10.552, 8.289, 8.548], [2.339, 0.847, 3.461], [6.58, 5.782, 4.67], [0.715, 10.012, 0.267]]}}, "run_times": ["melt and quench on the learned potential PET-MAD-S 1.6 (with VASP's single points, to correct its pressure), 6 runs (97 to 104 atoms): 7,367 to 9,428 s each on 4 vCPUs (AMD EPYC).", "r²SCAN+rVV10 relaxation in VASP, 6 runs (97 to 104 atoms): 425 to 2,237 s each on 16 vCPUs (AMD EPYC, Intel Xeon).", "r²SCAN response to a field in VASP, 4 runs (97 to 104 atoms): 1,638 to 2,885 s each on 16 vCPUs (AMD EPYC, Intel Xeon).", "r²SCAN+rVV10 force constants in VASP, 4 runs (97 to 104 atoms): 706 to 813 s each on 16 vCPUs (AMD EPYC, Intel Xeon).", "r²SCAN+rVV10 elastic constants in VASP, 6 runs (97 to 104 atoms): 984 to 1,618 s each on 16 vCPUs (AMD EPYC, Intel Xeon).", "HSE06 levels in VASP, 4 runs (97 to 104 atoms): 262 to 575 s each on 16 vCPUs (AMD EPYC, Intel Xeon).", "r²SCAN optical spectrum in VASP, 4 runs (97 to 104 atoms): 498 to 1,029 s each on 16 vCPUs (AMD EPYC, Intel Xeon)."]}